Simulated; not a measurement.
{"material": "amorphous SiO₂/largely crystalline HfO₂ with an oxide layer of 75% La and 25% Mg", "family": "dipole layers between amorphous silica and largely crystalline hafnia", "design": {"dopant": "La", "codopant": "Mg", "share": 25}, "added_cations_1e14_per_cm2": {"La": 5.44, "Mg": 1.81}, "method": "Learned potentials made this structure. NEP89 quenched the two films, and PET-MAD relaxed them, and then, with every mass set to 25 u, melted the middle of the stack at 5000 K, held it at 3200 K for 4.5 ps, cooled it to 1400 K in 9 ps and then to 100 K, and relaxed it. r²SCAN at 500 eV (PAW, Γ point, dipole correction) then relaxed it for up to 12 steps, towards 0.12 eV/Å. Atoms tagged 0 stayed where the potentials put them, and those tagged 2 moved as one body. The undoped stacks' and crystalline oxides' values were calculated beforehand in the DFT code, with the same PAW files. A threshold shift is the vacuum step of a blank, which is the same stack with a layer of HfO₂, less this stack's.", "check_against_measurements": "This method missed its check: for six elements, differences between mean shifts were 0.32 V off, where 0.25 was allowed and predicting no change gives 0.44. That supports a large change's direction, and not its size. The other quantities are unchecked.", "limits": "There is no silicon channel, gate metal or fixed charge, and the layer was put at the interface by hand. The potentials have no explicit long-range electrostatics. PET-MAD's energies favour large dipoles more than r²SCAN's do, so it probably exaggerates differences between layers. The slab's free faces can set its gap. The melt's height is fixed by an assumed volume for each oxide, which the added thickness mostly repeats.", "note": "This is one small glass. Its step scatters from glass to glass by 0.6 to 1.2 V, depending on the layer, so only the mean of many is a prediction. A state's shares are as the DFT code divides it among the atoms, and another division would give other shares.", "zero_of_the_shifts": "The blank only adds HfO₂ to HfO₂, which should shift nothing, yet its vacuum step lies 0.26 ± 0.05 V from that of the stack with no layer, for an unknown cause. So the zero of these shifts is unsure by about that much, and those from the blank were mostly more negative than the measured ones.", "threshold_shift_of_all_cells_V": {"mean": -0.544, "standard_error": 0.069, "cells": 126, "mean_from_the_stack_with_no_layer": -0.279}, "r2SCAN": {"vacuum_step_hafnia_less_silica_eV": -1.137, "slab_gap_eV": 4.269, "highest_filled_state_shares": {"O": 0.95, "Si": 0.02, "Hf": 0.01, "La": 0.02, "Mg": 0.0}, "lowest_empty_state_shares": {"O": 0.4, "Si": 0.0, "Hf": 0.6, "La": 0.0, "Mg": 0.0}, "threshold_shift_V": -0.769, "largest_force_left_eV_per_angstrom": 0.083, "dopants": {"La": {"effective_coordination_number": 5.66, "oxygen_bond_angstrom": 2.46, "share_of_its_oxygens_on_Si": 0.65, "share_of_its_oxygens_on_Hf": 0.46}, "Mg": {"effective_coordination_number": 4.25, "oxygen_bond_angstrom": 1.961, "share_of_its_oxygens_on_Si": 0.56, "share_of_its_oxygens_on_Hf": 0.78}}, "Si_O_Si_bridges": 39, "oxygens_on_one_Si": 18, "O_O_bonds": 0}, "structure_from_the_learned_potentials": {"cell_angstrom": [10.5, 10.5, 29.0], "elements": "O O O O O Si O Si O O O O Si O Si O Si O Si O O O O Si O Si Si Si O Si O O O Si O Si Si O Si Si O O Si O O Si O Si O O O O O O O Si Si O O O O Si O O O O O O Si O O Si O Hf O O O O Hf Hf O O Hf O O Hf O O Hf O Hf O O O O O Hf O Hf O O O O O O O Hf O O O Hf Hf Hf O O Hf O Hf Hf O O O Hf Hf Hf O O O O O O Hf Hf Hf O O Hf O O O O O O Hf La O Mg La O O O La O O O La O La O Mg La O O", "tags": "0001011101010110011000000001011011100000001011011100110001011111101111011222212112112211212122221211222212212112211212122211112221121112111112121111111111111111111", "positions_angstrom": [[1.98, 3.914, 7.871], [7.871, 2.614, 7.989], [5.545, 5.747, 6.493], [5.891, 5.23, 14.24], [4.013, 0.08, 5.913], [0.624, 9.905, 10.376], [4.049, 5.482, 10.099], [1.591, 5.478, 11.543], [9.98, 6.447, 5.111], [8.223, 10.215, 12.34], [4.756, 4.007, 8.261], [5.554, 3.765, 10.987], [0.583, 4.335, 8.601], [6.936, 9.437, 10.029], [4.592, 0.701, 11.995], [0.914, 9.46, 8.851], [7.845, 2.907, 6.374], [2.608, 4.481, 12.292], [2.822, 1.195, 9.7], [8.814, 4.104, 5.853], [8.344, 1.584, 5.539], [6.611, 7.559, 8.17], [1.002, 4.284, 5.458], [5.262, 9.753, 6.529], [1.362, 9.98, 6.337], [8.335, 0.04, 6.061], [10.143, 5.045, 5.952], [6.822, 2.9, 11.558], [5.351, 8.254, 5.906], [3.491, 8.574, 16.75], [9.576, 9.238, 10.448], [2.798, 0.661, 8.165], [2.519, 6.923, 11.417], [8.223, 10.142, 10.732], [0.184, 4.233, 16.316], [9.176, 7.733, 5.75], [5.084, 4.227, 6.691], [10.095, 8.07, 7.046], [2.203, 3.553, 6.283], [0.196, 9.522, 7.402], [6.27, 3.27, 6.123], [4.989, 9.603, 8.116], [1.221, 3.227, 15.581], [9.394, 0.018, 7.316], [8.048, 3.248, 10.523], [4.402, 3.942, 9.825], [2.123, 1.965, 5.978], [4.092, 6.797, 11.015], [8.712, 0.956, 9.893], [7.924, 6.151, 12.665], [6.756, 10.362, 6.4], [8.835, 9.25, 5.132], [3.866, 0.3, 10.584], [4.967, 9.994, 12.969], [10.26, 2.956, 8.774], [2.582, 0.539, 6.565], [6.294, 7.138, 6.623], [6.072, 1.405, 11.635], [7.734, 7.048, 5.942], [4.733, 7.969, 10.114], [0.268, 5.852, 12.404], [6.494, 6.386, 13.33], [6.683, 7.814, 14.176], [5.057, 6.837, 12.399], [1.307, 0.952, 10.355], [10.331, 5.324, 7.554], [3.32, 2.729, 9.946], [1.004, 5.011, 10.029], [8.776, 2.452, 9.302], [0.626, 3.012, 14.053], [3.7, 4.014, 5.875], [5.83, 8.647, 9.137], [2.628, 4.09, 15.645], [1.752, 7.32, 22.361], [5.249, 0.638, 23.889], [0.001, 0.951, 22.062], [5.248, 3.445, 23.826], [3.751, 7.706, 18.131], [8.752, 2.07, 22.356], [3.388, 3.386, 19.684], [5.287, 1.882, 15.606], [1.749, 0.638, 23.884], [8.402, 6.23, 18.471], [6.523, 10.15, 16.758], [5.253, 8.698, 23.835], [5.252, 7.322, 22.365], [1.551, 1.674, 16.037], [1.734, 7.595, 20.198], [3.502, 9.986, 23.46], [2.099, 7.949, 16.21], [0.003, 9.988, 23.458], [6.725, 7.727, 18.266], [3.501, 0.952, 22.068], [8.752, 5.885, 23.886], [5.246, 5.884, 23.888], [7.005, 8.73, 21.883], [3.508, 8.88, 19.829], [0.001, 6.204, 22.066], [8.752, 0.543, 17.406], [5.267, 2.614, 20.204], [1.75, 5.884, 23.882], [3.501, 6.205, 22.066], [1.748, 3.445, 23.821], [7.0, 6.206, 22.073], [0.346, 9.536, 14.439], [3.494, 3.474, 21.871], [10.498, 4.734, 23.451], [3.479, 2.011, 18.185], [0.001, 8.725, 21.88], [7.923, 6.371, 16.531], [10.474, 3.179, 19.725], [3.497, 4.734, 23.452], [5.25, 2.07, 22.359], [7.041, 1.892, 18.128], [1.842, 9.99, 19.511], [7.002, 9.988, 23.464], [8.711, 2.247, 20.332], [1.75, 2.07, 22.353], [6.861, 9.028, 19.805], [1.754, 8.696, 23.83], [8.75, 3.446, 23.825], [10.496, 3.476, 21.868], [1.698, 0.914, 18.036], [5.244, 1.094, 17.376], [0.06, 8.397, 16.042], [8.586, 9.892, 19.229], [6.999, 3.479, 21.873], [7.001, 0.955, 22.075], [8.753, 8.697, 23.838], [3.927, 4.928, 18.594], [10.33, 7.265, 18.028], [6.999, 4.735, 23.457], [7.11, 3.278, 19.656], [0.056, 8.666, 19.527], [5.2, 7.602, 20.335], [8.756, 0.639, 23.886], [6.938, 8.119, 16.231], [1.751, 2.081, 20.174], [1.512, 4.426, 19.313], [8.755, 7.479, 20.164], [10.056, 6.909, 14.834], [3.51, 8.728, 21.879], [6.729, 5.154, 19.088], [8.752, 7.324, 22.366], [9.816, 8.021, 12.759], [5.186, 10.084, 19.421], [4.809, 8.353, 13.794], [9.339, 4.748, 14.209], [10.346, 1.797, 18.235], [3.408, 10.152, 17.142], [1.122, 9.446, 11.831], [4.124, 3.756, 13.908], [0.224, 9.882, 17.599], [4.712, 8.231, 15.746], [8.659, 9.141, 16.235], [7.091, 0.91, 14.249], [9.129, 4.468, 19.012], [1.931, 5.681, 17.517], [7.35, 3.068, 13.067], [5.212, 6.344, 18.837], [1.348, 0.821, 13.516], [8.725, 1.393, 15.652], [3.577, 1.647, 12.855]]}, "structure_after_r2SCAN": {"cell_angstrom": [10.5, 10.5, 29.0], "elements": "O O O O O Si O Si O O O O Si O Si O Si O Si O O O O Si O Si Si Si O Si O O O Si O Si Si O Si Si O O Si O O Si O Si O O O O O O O Si Si O O O O Si O O O O O O Si O O Si O Hf O O O O Hf Hf O O Hf O O Hf O O Hf O Hf O O O O O Hf O Hf O O O O O O O Hf O O O Hf Hf Hf O O Hf O Hf Hf O O O Hf Hf Hf O O O O O O Hf Hf Hf O O Hf O O O O O O Hf La O Mg La O O O La O O O La O La O Mg La O O", "tags": "0001011101010110011000000001011011100000001011011100110001011111101111011222212112112211212122221211222212212112211212122211112221121112111112121111111111111111111", "positions_angstrom": [[1.98, 3.914, 7.871], [7.871, 2.614, 7.989], [5.545, 5.747, 6.493], [5.753, 5.242, 14.098], [4.013, 0.08, 5.913], [0.558, 9.915, 10.341], [3.814, 5.471, 9.961], [1.462, 5.491, 11.527], [9.98, 6.447, 5.111], [8.13, 10.243, 12.25], [4.756, 4.007, 8.261], [5.462, 3.879, 10.94], [0.583, 4.335, 8.601], [6.863, 9.426, 10.02], [4.427, 0.747, 11.915], [0.914, 9.46, 8.851], [7.845, 2.907, 6.374], [2.505, 4.532, 12.267], [2.729, 1.202, 9.682], [8.814, 4.104, 5.853], [8.344, 1.584, 5.539], [6.611, 7.559, 8.17], [1.002, 4.284, 5.458], [5.262, 9.753, 6.529], [1.362, 9.98, 6.337], [8.335, 0.04, 6.061], [10.143, 5.045, 5.952], [6.691, 2.952, 11.488], [5.351, 8.254, 5.906], [3.104, 8.475, 16.406], [9.501, 9.275, 10.336], [2.798, 0.661, 8.165], [2.342, 6.955, 11.315], [8.156, 10.172, 10.654], [-0.188, 4.183, 16.145], [9.176, 7.733, 5.75], [5.084, 4.227, 6.691], [10.095, 8.07, 7.046], [2.203, 3.553, 6.283], [0.196, 9.522, 7.402], [6.27, 3.27, 6.123], [4.989, 9.603, 8.116], [0.859, 3.214, 15.373], [9.394, 0.018, 7.316], [7.965, 3.277, 10.497], [4.296, 3.958, 9.788], [2.123, 1.965, 5.978], [3.891, 6.78, 10.866], [8.659, 0.995, 9.868], [7.684, 6.136, 12.412], [6.756, 10.362, 6.4], [8.835, 9.25, 5.132], [3.74, 0.255, 10.53], [4.855, 10.042, 12.87], [10.26, 2.956, 8.774], [2.582, 0.539, 6.565], [6.294, 7.138, 6.623], [5.89, 1.479, 11.527], [7.734, 7.048, 5.942], [4.625, 7.933, 10.008], [0.113, 5.832, 12.336], [6.272, 6.375, 13.109], [6.428, 7.841, 13.886], [4.841, 6.776, 12.233], [1.202, 0.976, 10.318], [10.331, 5.324, 7.554], [3.252, 2.721, 9.928], [0.936, 5.011, 10.014], [8.76, 2.495, 9.305], [0.257, 3.01, 13.854], [3.7, 4.014, 5.875], [5.784, 8.62, 9.122], [2.255, 4.075, 15.472], [1.298, 7.18, 22.0], [4.795, 0.497, 23.528], [-0.453, 0.81, 21.701], [4.794, 3.304, 23.465], [3.342, 7.596, 17.782], [8.298, 1.93, 21.995], [2.958, 3.295, 19.342], [4.941, 1.894, 15.372], [1.295, 0.497, 23.523], [7.971, 6.123, 18.133], [6.061, 10.069, 16.39], [4.799, 8.557, 23.474], [4.798, 7.181, 22.004], [1.18, 1.653, 15.813], [1.302, 7.45, 19.829], [3.048, 9.846, 23.099], [1.698, 7.882, 15.88], [-0.451, 9.848, 23.097], [6.311, 7.619, 17.923], [3.047, 0.811, 21.707], [8.298, 5.744, 23.525], [4.793, 5.743, 23.527], [6.551, 8.589, 21.522], [3.092, 8.762, 19.479], [-0.453, 6.063, 21.705], [8.359, 0.509, 17.194], [4.831, 2.5, 19.856], [1.296, 5.744, 23.521], [3.047, 6.064, 21.705], [1.294, 3.304, 23.46], [6.547, 6.065, 21.712], [-0.03, 9.545, 14.236], [3.041, 3.334, 21.51], [10.045, 4.593, 23.09], [3.074, 1.913, 17.87], [-0.453, 8.584, 21.519], [7.567, 6.288, 16.195], [10.03, 3.109, 19.385], [3.043, 4.594, 23.091], [4.796, 1.929, 21.998], [6.624, 1.768, 17.84], [1.444, 9.879, 19.246], [6.549, 9.847, 23.103], [8.274, 2.134, 19.978], [1.296, 1.929, 21.992], [6.434, 8.894, 19.473], [1.3, 8.555, 23.469], [8.296, 3.305, 23.464], [10.042, 3.335, 21.507], [1.295, 0.835, 17.801], [4.83, 0.996, 17.079], [-0.329, 8.392, 15.798], [8.151, 9.789, 18.961], [6.545, 3.338, 21.512], [6.547, 0.815, 21.714], [8.299, 8.556, 23.477], [3.504, 4.83, 18.267], [9.897, 7.192, 17.722], [6.545, 4.594, 23.096], [6.672, 3.182, 19.324], [-0.371, 8.568, 19.223], [4.765, 7.468, 19.981], [8.302, 0.498, 23.524], [6.583, 8.062, 15.921], [1.309, 1.951, 19.798], [1.095, 4.334, 19.066], [8.298, 7.356, 19.83], [9.65, 6.912, 14.623], [3.056, 8.587, 21.518], [6.293, 5.046, 18.725], [8.298, 7.183, 22.005], [9.622, 7.931, 12.548], [4.766, 9.965, 19.095], [4.53, 8.34, 13.507], [8.918, 4.717, 14.116], [9.938, 1.715, 17.931], [3.012, 10.047, 16.825], [1.038, 9.42, 11.773], [3.958, 3.74, 13.916], [-0.178, 9.804, 17.385], [4.336, 8.112, 15.424], [8.258, 9.146, 15.989], [6.847, 0.81, 14.065], [8.674, 4.355, 18.667], [1.49, 5.677, 17.297], [7.194, 3.069, 13.004], [4.794, 6.238, 18.457], [1.064, 0.836, 13.385], [8.382, 1.428, 15.498], [3.382, 1.667, 12.741]]}, "run_times": ["melt and quench of 2 cells with the learned potential PET-MAD, 64 runs (163 atoms): 2,056 to 5,463 s each on 4 vCPUs (AMD EPYC, Intel Xeon).", "r²SCAN relaxation, 126 runs (163 atoms): 130 to 1,142 s each on 16 vCPUs (AMD EPYC, Intel Xeon).", "HSE06 single point, 4 runs (163 atoms): 418 to 1,018 s each on 16 vCPUs (AMD EPYC, Intel Xeon)."]}